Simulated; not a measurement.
{"formula": "SrF2", "space_group": "Fm-3m", "property": "large polarons", "method": {"name": "r²SCAN, by Fröhlich's model and Feynman's solution of it, from the band masses, the Born charges and the vibrations at Γ", "program": "dft", "known_error": "In our tests on six simple semiconductors and halides, the electrons' coupling lay within 20% of the value that follows from measurements in five (listed by Devreese, arXiv:cond-mat/0004497) and was half of it in CuCl (whose measured phonon we took from memory), and holes, edges of d or f bands and compounds of Pb, Bi or Po weren't tested."}, "notes": ["Masses are in electron masses, at the polar phonons' energy from each band edge, and α is the Fröhlich coupling. The model leaves out short-range forces, which can trap a carrier whatever its α.", "Here k is in the reciprocal vectors of the cell that is given.", "The remaining notes are on the crystal's structure and ground state.", "The gap of a halide in r²SCAN is typically 25 to 35% too narrow, by our tests."], "structure": {"cell": {"a": 5.791}, "sites": [["Sr", "4a", 0, 0, 0], ["F", "8c", 0.25, 0.25, 0.25]], "relaxed_in": "r²SCAN", "starting_structure": "a calculated one from the Materials Project"}, "values": {"electron_frohlich_coupling": 3.82, "electron_polaron_binding_meV": 194, "electron_polaron_mass_m_e": 1.3, "hole_frohlich_coupling": 9.48, "hole_polaron_binding_meV": null, "hole_polaron_mass_m_e": null, "mean_longitudinal_polar_phonon_meV": 48}, "ground_state": {"method": "r²SCAN", "program": "dft", "energy_above_hull_meV_per_atom": 0, "magnetic_order": "none"}, "notes_on_the_results": {"notes": ["ε∞ is 2.16 and ε₀ is 6.64, and 1/ε∞ − 1/ε₀, as a mean over directions, is 0.312. The longitudinal polar modes that screen most lie at about 48 meV.", "Electrons, at Γ: the conductivity mass is 0.53, and α uses ⟨√m⟩² = 0.53. Summed over the polar modes, α is 3.82, and with a mean phonon of 48 meV the length √(ħ/2mω) is 12.3 Å. The polaron is bound by 194 meV, and its mass is 1.3.", "Holes, at X: the conductivity mass is 2.3, and α uses ⟨√m⟩² = 3.3. Summed over the polar modes, α is 9.48, and with a mean phonon of 48 meV the length √(ħ/2mω) is 4.9 Å. The polaron is bound by 597 meV, and its mass is 1200. With the band's anisotropy, the coupling is taken to add to the polaron's mass as α = 13.51 would in a round band. By direction and band, the masses run from about 0.94 to 8.0 or more, so one mass stands for them only roughly. The polaron's binding and mass count as no value, since so strongly coupled a carrier may well trap itself and hop, which a large polaron's model doesn't describe. Another valley at a point near k = (0.4, 0.4, 0), 0.07 eV further from the gap, is left out.", "The remaining notes are on the crystal's structure and ground state.", "The crystal's relaxation began in space group Pnma with 12 atoms in the primitive cell, and ended within 0.03 Å of the higher symmetry of space group Fm-3m."]}, "run_times": {"this_property": ["r²SCAN DFPT Γ-point phonons, permittivity and Born charges with their ground state (3 atoms, 6×6×6 k-mesh, further k-points of its own for the field's response): 19 s on 4 vCPUs (Intel Xeon).", "r²SCAN single point with band energies, 5 runs (3 atoms, 6×6×6 k-mesh): from 5 s (bands at 56 k-points) to 7 s (bands at 9 k-points) on 4 vCPUs (Intel Xeon), summing to 29 s.", "Together these used 3.2 vCPU-minutes."]}}